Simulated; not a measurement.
{"formula": "K2TlCrCl6", "space_group": "P2_1/c", "property": "band gap", "method": {"name": "HSE06, without phonons or spin–orbit coupling, but for the values that name the coupling", "program": "dft", "known_error": "In our tests on 44 magnetic insulators of 3d metals, HSE06 missed the measured gap, mostly an edge of absorption, by 0.7 eV on average, and was usually too wide."}, "notes": ["Whether the gap is direct is judged in the zone of the magnetic cell, which is twice as large as the crystal's primitive cell and folds its bands.", "Excitations within a partly filled d shell can absorb light far below this gap.", "That is with the moments along c, and is only an estimate, since a magnet's band edges may be other states in the two methods.", "The remaining notes are on the crystal's structure and ground state.", "r²SCAN+U+rVV10 can choose the wrong magnetic order, or give one to a crystal that really has none."], "structure": {"cell": {"a": 7.002, "b": 7.67, "c": 12.527, "beta": 125.37}, "sites": [["K", "4e", 0.287, 0.0856, 0.7522], ["Tl", "2a", 0, 0, 0], ["Cr", "2d", 0.5, 0, 0.5], ["Cl", "4e", 0.1659, 0.0408, 0.2841], ["Cl", "4e", 0.2688, 0.6566, 0.0495], ["Cl", "4e", 0.4173, 0.2337, 0.0632]], "relaxed_in": "r²SCAN+U+rVV10 (U = 1 eV on Cr)", "starting_structure": "a calculated one from the Alexandria database"}, "values": {"band_gap_eV": 3.38, "gap_type": "indirect, but nearly direct", "least_direct_gap_eV": 3.4, "band_gap_with_spin_orbit_eV": 3.35, "sizes_of_the_largest_moments_within_atomic_spheres_μB": {"Cr": 2.78}}, "ground_state": {"method": "r²SCAN+U+rVV10", "program": "dft", "energy_above_hull_meV_per_atom": 30, "band_gap_eV": 2.52, "band_gap_with_spin_orbit_eV": 2.49, "magnetic_order": "antiferromagnetic"}, "notes_on_the_results": {"notes": ["The gap with spin–orbit coupling is HSE06's, less the 0.03 eV that the coupling takes from the gap in r²SCAN+U+rVV10 on this structure.", "The remaining notes are on the crystal's structure and ground state.", "The spins lie 7.0 Å or more apart and hardly couple, so they would be paramagnetic at all but the lowest temperatures."]}, "run_times": {"this_property": ["HSE06 single point with band energies (40 atoms, 9 k-points, bands at 8 k-points, spin-polarised): 2.2 min on 32 vCPUs (Intel Xeon)."]}}